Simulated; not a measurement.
{"material": "amorphous Ge₂₃Te₄₈Se₂₉", "nominal_atomic_percent": {"Ge": 23.0, "Se": 29.0, "Te": 48.0}, "how_its_cells_were_made": "A learned potential (a NEP) cooled 6 melts of about 100 atoms (starting temperature 1200 K) at 0.7 K/ps, under 0.3 GPa, and another, PET-MAD, annealed them. VASP, in r²SCAN+rVV10 without spin, then relaxed each glass's atoms and volume at 0 K. The melts were cooled under a load, which was chosen to bring six trial glasses near their measured densities. So fast a quench leaves more disorder than a real glass has, and the composition may really crystallise or unmix.", "cell": "Number 4 of 6. One cell's values scatter about the glass's.", "atoms_in_the_cell": {"Ge": 23, "Se": 29, "Te": 48}, "structure": {"method": "A learned potential's quench, last relaxed in r²SCAN+rVV10 by our DFT code.", "cubic_cell_side_angstrom": 15.0, "positions_angstrom": {"Ge": [[10.33, 1.79, 8.62], [1.1, 7.88, 10.53], [9.12, 14.52, 5.97], [0.23, 5.75, 7.68], [4.02, 8.44, 2.03], [8.97, 0.61, 11.82], [8.45, 5.26, 8.1], [14.01, 10.35, 8.26], [14.08, 14.0, 9.28], [1.51, 6.21, 3.54], [3.15, 0.11, 4.89], [7.44, 8.02, 9.27], [0.91, 3.23, 4.94], [4.82, 9.63, 13.9], [6.79, 2.68, 14.19], [1.06, 14.06, 12.13], [12.24, 9.6, 1.0], [3.36, 1.81, 11.66], [14.2, 7.58, 13.79], [7.04, 10.64, 6.44], [3.13, 0.92, 8.23], [5.59, 1.31, 2.31], [14.03, 7.14, 5.94]], "Se": [[14.47, 6.21, 9.9], [12.69, 11.85, 1.67], [14.27, 8.34, 1.02], [1.11, 12.84, 10.17], [11.06, 1.1, 10.79], [7.27, 12.97, 3.29], [14.88, 4.52, 3.21], [7.95, 4.08, 0.71], [7.92, 2.77, 12.12], [6.12, 7.59, 1.16], [9.49, 14.39, 13.76], [10.61, 13.32, 7.43], [10.43, 8.54, 2.04], [10.5, 4.15, 8.53], [3.3, 10.24, 0.65], [11.61, 10.07, 13.73], [12.25, 12.88, 10.64], [12.77, 8.92, 6.82], [0.18, 5.47, 13.5], [0.54, 9.09, 12.49], [4.37, 1.66, 6.12], [3.27, 14.74, 12.8], [6.37, 0.55, 0.14], [4.26, 14.41, 2.86], [14.05, 12.46, 7.27], [0.56, 8.17, 4.45], [6.86, 5.74, 9.86], [1.13, 1.09, 3.94], [2.53, 6.63, 1.46]], "Te": [[7.01, 12.34, 12.85], [7.86, 1.13, 8.12], [9.59, 5.69, 14.44], [11.31, 3.86, 13.2], [4.2, 8.77, 4.58], [9.41, 7.61, 7.6], [1.11, 2.73, 10.9], [4.23, 3.54, 13.49], [14.48, 1.12, 12.42], [11.72, 7.65, 12.9], [4.41, 3.64, 2.24], [13.57, 3.89, 14.74], [7.5, 14.23, 10.13], [6.46, 13.21, 5.85], [7.68, 1.62, 3.84], [3.63, 7.14, 10.74], [2.84, 5.79, 7.7], [0.01, 12.48, 14.0], [12.21, 13.86, 13.77], [7.12, 9.77, 0.09], [1.46, 9.51, 8.55], [2.62, 13.0, 6.35], [10.12, 10.08, 4.41], [4.44, 7.09, 13.37], [11.82, 0.65, 6.86], [3.14, 4.79, 5.16], [12.95, 0.46, 1.03], [2.62, 2.48, 0.47], [12.42, 10.37, 10.3], [8.89, 11.13, 11.11], [11.74, 5.93, 5.33], [1.33, 11.84, 3.0], [6.44, 4.51, 6.65], [13.76, 11.92, 4.0], [5.55, 9.58, 8.32], [9.49, 10.73, 7.31], [11.46, 2.82, 3.75], [9.78, 12.68, 3.38], [10.37, 1.09, 1.91], [7.31, 4.37, 4.07], [8.2, 8.57, 11.68], [7.04, 9.19, 4.26], [1.45, 13.76, 1.03], [14.67, 3.21, 7.21], [4.44, 13.47, 8.37], [11.17, 5.49, 2.69], [4.86, 2.41, 9.71], [4.62, 11.26, 11.92]]}}, "density": {"method": "The volume that VASP's r²SCAN+rVV10 gave after the learned potential's quench.", "known_error": "It was about 4% under the measured density in 32 chalcogenide glasses and films.", "g_per_cm3": 4.96}, "thermal_conductivity": {"method": "Calculated by the harmonic theory of Allen and Feldman, in r²SCAN+rVV10 without spin, by our plane-wave PAW DFT code. That relaxed the cell's atoms again at its volume, to 0.003 eV/Å, and found its force constants by perturbation theory, at 300 eV and Γ. They were interpolated to 4×4×4 wavevectors, with the long-ranged forces of the Born charges. A mode's diffusivity sums its couplings to the others by the heat flux, and we gave that sum's delta function a Gaussian's standard deviation of 0.31 meV, which is four spacings of the lower half of the modes. The modes have Bose–Einstein statistics, and the structure is frozen at every temperature. Anharmonicity, the long free paths of sound waves, any electrons' heat and a film's interfaces are left out.", "known_error": "It usually reads low, and it failed its check on changes. For about 35 chalcogenide glasses and films at room temperature, it gave a median of about 0.75 of the measured value, and 0.6 to 1.15 for eight in ten. Most bulk selenides read about 0.7, as did Ge₂Sb₂Te₅, the best-measured film, while one laboratory's films and two Te-rich glasses mostly read high. It followed the changes among bulk Ge–Ga–Se glasses, but among like tellurides it did worse than assuming none. Other temperatures are unchecked, and many such glasses soften or crystallise below 600 K.", "cautions": ["Some of these results are doubtful; see the notes after them."], "at_300_k_w_per_m_k": 0.124, "along_x_y_and_z_at_300_k_w_per_m_k": [0.103, 0.129, 0.14], "by_temperature_w_per_m_k": {"100 K": 0.116, "150 K": 0.121, "200 K": 0.123, "250 K": 0.124, "300 K": 0.124, "400 K": 0.125, "500 K": 0.125, "600 K": 0.125}, "notes_on_the_results": {"cautions": ["In this cell, some interpolated modes away from Γ are imaginary, and are left out."]}}, "dielectric_response": {"method": "Perturbation theory in r²SCAN+rVV10 by our DFT code, on one shifted k-point, with the ions' part from the harmonic modes at Γ. One soft mode can dominate that part in a cell.", "known_error": "These weren't checked against measurements, and defect levels in a quenched cell's gap can inflate them. In 99 chalcogenide cells the electronic constant was a median 6% above that of a method in VASP, and the static one 9%. In this cell, the program warned that the k-points may be too few for this response.", "electronic_dielectric_constant": 11.3, "static_dielectric_constant": 20.7, "mean_born_charges_e": {"Ge": 2.24, "Se": -1.58, "Te": -0.12}}, "run_times": ["r²SCAN+rVV10 relaxation, perturbation theory with a field and Allen–Feldman sums in our DFT code (100 atoms): 2,918 s on 16 vCPUs (AMD EPYC)."]}